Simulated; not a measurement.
{"formula": "NaIO4", "space_group": "I4_1/a", "property": "the electronic and static permittivities, Born charges and optical vibrations at Γ", "method": {"name": "a repeat of the dielectric response, starting from the crystal as relaxed in r²SCAN", "program": "VASP 6.6.1", "run_in": "r²SCAN", "the_first_calculation_was_run_in": "r²SCAN", "as_run": ["VASP calculated the response to a field from finite fields, and the vibrations at Γ from displacements in r²SCAN, for the crystal as our DFT code relaxed it."], "by_quantity": ["birefringence: r²SCAN, of the electrons alone, at long wavelengths; in size", "refractive index: r²SCAN, of the electrons alone, at long wavelengths"], "the_first_calculation_in_general": "Perturbation theory gives the electronic permittivity and, except in most magnets, the Born charges. Where it can't take the ground state's functional, another stands in. Harmonic vibrations give the ions' part. Against measurements, r²SCAN's electronic permittivity was typically 5% off (HSE06's 2%), at worst 31% high or 66% low, and the top frequency 3%. Across 120 crystals, r²SCAN's static permittivity was typically 4% off below 20, and 21% above. Our DFT code gives the electrons' response and force constants. A repeat uses VASP. Our own scripts take slopes where runs give only forces or Berry phases, impose symmetry and sum rules, find the modes, and apply Gonze and Lee's formulas.", "caveats": ["VASP's response to a field is on a fixed k-mesh, and unlike our DFT code's has no test of its own error."]}, "notes": ["VASP calculated the response to a field from finite fields, and the vibrations at Γ from displacements in r²SCAN, for the crystal as our DFT code relaxed it.", "VASP's response to a field is on a fixed k-mesh, and unlike our DFT code's has no test of its own error. We set its finite fields up to 2.5 times as strong as those from which VASP warns of tunnelling."], "structure": {"origin_choice": 2, "cell": {"a": 5.316, "c": 11.837}, "sites": [["Na", "4a", 0, 0.25, 0.125], ["I", "4b", 0, 0.25, 0.625], ["O", "16f", 0.1523, 0.0136, 0.7065]], "relaxed_in": "r²SCAN", "starting_structure": "a measured one from the Crystallography Open Database"}, "values": {"electronic_permittivity": 2.96, "static_permittivity": 8.0, "refractive_index": 1.72, "birefringence": 0.047, "lowest_optical_vibration_at_Γ_in_cm⁻¹": 97, "highest_vibration_at_Γ_without_the_longitudinal_shift_in_cm⁻¹": 843, "highest_vibration_at_Γ_with_the_longitudinal_shift_in_cm⁻¹": 868}, "notes_on_the_results": {"notes": ["Electronic permittivity ε∞, with the ions held: 2.91 in the plane of a and b and 3.07 along c, with a mean of 2.96. Well below the gap and above the vibrations, the mean gives a refractive index of 1.720, and the birefringence is 0.047, with the higher index for a field along c.", "Born charges in e, as means over directions: Na +1.28, I +3.79 (principal values +3.46, +3.46 and +4.46), O −1.27 (principal values −1.71, −1.11 and −0.99).", "Static permittivity, with the ions free and the cell held: 7.80 in the plane of a and b and 8.48 along c, with a mean of 8.03. Of the 5.07 that the ions add to the mean, 1.90 comes from the vibration at 130 cm⁻¹ (kinetic energy 77% O and 23% Na), 1.02 from that at 228 cm⁻¹ (85% O and 14% I) and 0.64 from that at 159 cm⁻¹ (66% Na and 26% O). The lowest vibration that adds 0.1 or more is at 120 cm⁻¹ (88% Na), and adds 0.58. The polar vibrations' mean frequency, weighted by what each adds and taken over inverse squares, is 157 cm⁻¹.", "Optical vibrations at Γ, without the longitudinal shift, run from 97 to 843 cm⁻¹, and number 33. The lowest one's kinetic energy is 69% I, 17% O and 14% Na, and the highest one's 84% O and 16% I. With the field that a long polar wave brings, the highest frequency in any direction is 868 cm⁻¹."]}, "run_times": {"this_calculation": ["VASP, r²SCAN finite-field permittivity and Born charges with their ground state (12 atoms, 5×5×5 k-mesh): 1.8 h on 16 vCPUs (AMD EPYC).", "VASP, r²SCAN forces in one displaced cell for Γ phonons, 14 runs (12 atoms, 5×5×5 k-mesh): 91 s to 3.0 min each on 16 vCPUs, summing to 29 min.", "Together these used 36 vCPU-hours."]}}